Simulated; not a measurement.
{"formula": "FeNi15Al4", "space_group": "P4/mmm", "property": "relaxed structure and formation energy", "method": {"name": "r²SCAN", "program": "dft", "known_error": "On magnetic metals in our tests, it missed measured formation enthalpies by 0.08 eV per atom and volumes by 2% on average. Its competing phases and elements may have used any of our builds. Put on one zero, their energies agreed within 0.13 meV per atom in nine of ten, but about one magnetic run in fifty ended in another state."}, "notes": ["A learned potential took the relaxation's first steps, and DFT finished it. No distortion of lower symmetry was looked for, except any that an order of spins or orbitals brings, so the crystal may be unstable against one.", "The hull is built from a list of measured and predicted phases of these elements, in the same method. Most of those were relaxed by a learned potential and then loosely by DFT, which in a few left the potential's cell as it was.", "In our tests the cohesive energies of 22 transition metals missed by 0.4 eV per atom on average, and a compound carries its elements' errors in proportion.", "The states at the Fermi level are averaged over about 0.1 eV.", "A label such as Ni1 counts that element's sites, in the structure's order.", "The formation energy is relative to ferromagnetic bcc Fe, ferromagnetic fcc Ni and fcc Al.", "Our list of phases has no other structure of this formula, so none was compared.", "r²SCAN puts the magnetic metals Cr, Fe and Co too low in energy beside many of their compounds, so one that has been made can seem unstable, most of all where that element is among its competing phases. In our tests, the formation energies of CoSb, Co₂P, Zr₂Co, HfCo₂, FeGe, FeSi and Cr₃Si lay about 0.1 to 0.2 eV per atom above measured ones, but those of Pt's alloys with Cr or Fe (CrPt₃, FePt, FePt₃ and Fe₃Pt) lay about as far below.", "r²SCAN can give a metal moments that are too large, or that the real one lacks, and can choose the wrong order."], "values": {"formation_energy_eV_per_atom": -0.365, "energy_above_hull_meV_per_atom": 0, "cohesive_energy_eV_per_atom": 4.81, "band_gap_eV": 0.0, "states_at_fermi_level_per_eV_per_atom": 0.49, "unenhanced_sommerfeld_coefficient_mJ_per_K2_per_mol_of_atoms": 1.15, "density_g_per_cm3": 7.92, "volume_Å3_per_atom": 10.94, "magnetic_order": "ferromagnetic", "kind_of_order_is_decided_in_this_method": true, "net_moment_μB_per_formula_unit": 8.94, "dimensions_of_bonding": 3, "is_polar": false, "nearest_neighbours_Å": {"Fe–Ni": 2.47, "Ni–Ni": 2.47, "Ni–Al": 2.49}, "neighbours": {"Fe": "12 Ni (8 at 2.47 and 4 at 2.49 Å) [cuboctahedron]", "Ni1": "8 Ni at 2.47 Å and 4 Fe at 2.49 Å [cuboctahedron]", "Ni2, Ni3, Ni4 and Ni6": "4 Al at 2.49 to 2.50 Å and 8 Ni at 2.49 to 2.51 Å [cuboctahedron]", "Ni5": "2 Fe at 2.47 Å, 8 Ni (2 at 2.47, 4 at 2.49 and 2 at 2.51 Å) and 2 Al at 2.51 Å [cuboctahedron]", "Al1 and Al2": "12 Ni at 2.49 to 2.51 Å [cuboctahedron]"}, "shortest_distances_of_other_pairs_Å": {"Fe–Al": 3.52, "Al–Al": 3.52, "Fe–Fe": 3.53}, "lowest_mixture_of_other_formulas": [{"formula": "Ni3Al", "space_group": "Pm-3m", "share_of_atoms": 0.7, "formation_energy_eV_per_atom": -0.424, "structure_is_from": "the Materials Project"}, {"formula": "Fe2Ni9Al", "space_group": "P4/mmm", "share_of_atoms": 0.3, "formation_energy_eV_per_atom": -0.229, "structure_is_from": "Alexandria"}], "energy_above_that_mixture_meV_per_atom": 0}, "structure": {"cell": {"a": 3.527, "c": 17.592}, "sites": [["Fe", "1a", 0, 0, 0], ["Ni", "1c", 0.5, 0.5, 0], ["Ni", "2e", 0, 0.5, 0.5], ["Ni", "2h", 0.5, 0.5, 0.1996], ["Ni", "2h", 0.5, 0.5, 0.3997], ["Ni", "4i", 0, 0.5, 0.0984], ["Ni", "4i", 0, 0.5, 0.2997], ["Al", "2g", 0, 0, 0.2], ["Al", "2g", 0, 0, 0.4]], "relaxed_in": "r²SCAN", "before_relaxation": {"source": "a calculated one from the Alexandria database", "space_group": "P4/mmm", "cell": {"a": 3.558, "c": 17.826}, "sites": [["Fe", "1a", 0, 0, 0], ["Ni", "1c", 0.5, 0.5, 0], ["Ni", "2e", 0, 0.5, 0.5], ["Ni", "2h", 0.5, 0.5, 0.1991], ["Ni", "2h", 0.5, 0.5, 0.3994], ["Ni", "4i", 0, 0.5, 0.0981], ["Ni", "4i", 0, 0.5, 0.2994], ["Al", "2g", 0, 0, 0.1999], ["Al", "2g", 0, 0, 0.3999]]}}, "notes_on_the_results": {"notes": ["The relaxed crystal is itself among the listed phases, one from Alexandria."]}, "run_times": {"relaxation_and_ground_state": ["The learned potential PET-OMat, first guess at the structure, which DFT may not use (20 atoms): 15 s on 4 vCPUs (AMD EPYC).", "r²SCAN single point, 2 runs (20 atoms): 27 s (256 k-points, light settings) and 29 s (50 k-points, spin-polarised) on 4 vCPUs (Intel Xeon).", "r²SCAN single point, 12 runs (spin-polarised): from 16 s (20 atoms, 256 k-points, light settings) to 12 min (80 atoms, 64 k-points, light settings) on 16 vCPUs, summing to 27 min.", "r²SCAN relaxation, 2 runs (spin-polarised): 51 s (20 atoms, 256 k-points, 5 steps) and 64 s (40 atoms, 128 k-points, 4 steps) on 16 vCPUs (Intel Xeon).", "r²SCAN single point with band energies (20 atoms, 1,014 k-points, bands at 130 k-points, spin-polarised): 1.9 min on 16 vCPUs (Intel Xeon).", "Together these used 8.2 vCPU-hours."]}}